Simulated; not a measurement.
{"formula": "K2SiCl6", "space_group": "Fm-3m", "property": "Bader charges", "method": {"name": "r²SCAN+rVV10, with Bader's analysis of the density", "program": "our DFT code", "known_error": "In our tests on over 100 crystals, our DFT code's and VASP's mean charges of an element differed by 0.01 e in the median, and by about 0.3 e at most, in perchlorates, where our DFT code's match a calculation with all the electrons."}, "notes": ["A Bader charge is not an oxidation state: in a salt it's usually smaller, and in an alloy it also counts how the atoms share the space.", "Our own script averages the atoms' charges, and gives any maximum of the density on a bond between two like atoms of a non-metal or metalloid to those atoms.", "The remaining notes are on the crystal's structure and ground state.", "The gap of a halide in r²SCAN+rVV10 is typically 25 to 35% too narrow, by our tests."], "values": {"mean_charges_e": {"K": 0.88, "Si": 2.88, "Cl": -0.77}, "mean_basin_volumes_Å3": {"K": 20.5, "Si": 4.3, "Cl": 28.5}}, "structure": {"cell": {"a": 9.534}, "sites": [["K", "8c", 0.25, 0.25, 0.25], ["Si", "4a", 0, 0, 0], ["Cl", "24e", 0.2328, 0, 0]], "relaxed_in": "r²SCAN+rVV10", "starting_structure": "a calculated one from the Alexandria database"}, "ground_state": {"method": "r²SCAN+rVV10", "program": "our DFT code", "energy_above_hull_meV_per_atom": 24, "magnetic_order": "none"}, "run_times": {"this_property": ["Our DFT code, r²SCAN+rVV10 single point with Bader charges (9 atoms, 6×6×6 k-mesh): 18 s on 4 vCPUs (Intel Xeon)."]}}